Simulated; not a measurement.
{"material": "amorphous Hf₀.₉Zr₀.₁O₁.₇₁N₀.₁₉ on Si", "family": "amorphous insulators on silicon, germanium and other cubic channels", "design": {"channel": "Si", "host": "Hf", "guest": "Zr", "share": 0.1, "nitrogen": 0.1}, "what": "one periodic stack of partly crystallised Hf₀.₉Zr₀.₁O₁.₇₁N₀.₁₉ and Si(001), with two interfaces", "formula": "Hf35Zr4N10O79Si88", "method": "A stack is periodic, with two abrupt interfaces on Si(001), and has no native oxide, interlayer, hydrogen or fixed charge. The insulator has just enough extra anions to take the electrons of the faces' cut bonds. The insulator was melted and quenched between the faces by the learned potential PET-MAD, with every mass set to 25 u, under restraints that keep the channel whole, its back bonds free of anions, the anions apart and the film unpolarised. Then r²SCAN relaxed it for up to about eight steps at one k-point, with the channel's inner planes held, and lined up the two sides by the potentials at their atoms. The insulator's edges are medians over 6 cells of the glass alone, which PET-MAD quenched and r²SCAN relaxed. They are from PBE0 with 1/ε∞ of exact exchange, in one snapshot of PET-MAD's zero-point and 300 K vibrations. The channel's edges are HSE06's at r²SCAN's lattice, with the valence edge raised as spin–orbit coupling raises r²SCAN's. The code is our DFT code, but for the channel's lattice and spin–orbit shift and the glass's ε∞, which are VASP's.", "check_against_measurements": {"summary": "This method failed its check, against internal photoemission from one group on 12 channels and photoemission from seven groups on silicon. Between channels, a change in the insulator's conduction edge over the channel's valence edge was 0.68 eV off (root mean square), where 0.5 was allowed and predicting no change gives 0.70. A change of insulator was 0.69 eV off for electrons, against 0.64, and 0.87 for holes, against 0.92. Without silica, both were about twice as far off as predicting no change. Against internal photoemission, the conduction edges of insulators other than silica lay 0.5 eV too low on silicon, on average, and 0.5 eV too high on germanium. Barriers for holes were 0.7 eV too high on average, and Al₂O₃'s and HfO₂'s on silicon 0.9 to 2.3 eV too high. Nine of the alloy channels weren't compared, SiGe among them. The channel's gap, which the barrier for electrons subtracts, is unchecked, as are the density, the permittivity and the bonds.", "properties": {}}, "caveats": ["The potential feels no long-range field, and it sets where the ions near the interface end up, and so the interface's dipole. Melting eight pairs again in r²SCAN moved their mean barriers by up to 0.7 eV, and the standard errors leave that out.", "A stack has a gap if r²SCAN gives it over 0.3 eV at its one k-point. The others are averaged in, and the mean is unsound if they are the majority.", "By our own rule, a cell is partly crystallised if its cations' strongest Bragg peak is over half a perfect crystal's. Glassy ones have 0.15 to 0.4 of it, and some lie between.", "The hybrid's gaps of these glasses can miss those of real films by about 2 eV either way. Silica's is 9.9 eV against a measured 8.9 (Afanas'ev and Stesmans, 2000)."], "against_photoemission": "This very pair wasn't compared. In the check's HfO₂ on Si, the insulator's conduction edge over the channel's valence edge is 0.65 eV below the median of 3 series of measurements (whose values span 0.1 eV), and the barrier for holes is 1.12 eV above the median of 6 series of measurements (whose values span 0.6 eV). In the check's Hf₀.₉Si₀.₁O₂ on Si, the insulator's conduction edge over the channel's valence edge is 0.25 eV below one group's measured value, and the barrier for holes is 0.63 eV above one group's measured value. Nitrogen moves the valence edge, and this design may miss by another amount.", "this_stack": {"electron_barrier_ev": 1.337, "hole_barrier_ev": 2.685, "r2scan_gap_at_one_k_point_ev": 1.187}, "mean_of_all_stacks": {"electron_barrier_ev": 1.39, "hole_barrier_ev": 2.634, "percent_with_a_gap": 90.0}, "partly_crystallised": true, "strongest_bragg_peak_of_the_cations": 0.553, "mean_atom_of_the_channel_faces": {"bonds_to_insulator_anions": 2.0, "bonds_to_insulator_cations": 0.0, "bonds_along_the_face": 0.0, "share_with_under_four_bonds": 0.0}, "largest_force_left_ev_angstrom": 0.091, "quench_ps": 13.8, "structure_from_learned_potential": {"lattice_angstrom": [[10.88, 0.0, 0.0], [0.0, 10.88, 0.0], [0.0, 0.0, 29.341]], "sites_fractional": [["Si", 0.051, 0.0327, 0.4633], ["Si", 0.2519, 0.2423, 0.4597], ["Si", 0.002, 0.5116, 0.4675], ["Si", 0.2099, 0.7108, 0.4707], ["Si", 0.5259, 0.017, 0.4663], ["Si", 0.7389, 0.2173, 0.4691], ["Si", 0.54, 0.5285, 0.4667], ["Si", 0.7491, 0.7387, 0.4616], ["Si", 0.1205, 0.3761, 0.4196], ["Si", 0.3878, 0.1243, 0.4167], ["Si", 0.131, 0.8678, 0.4202], ["Si", 0.3758, 0.6251, 0.4241], ["Si", 0.638, 0.3732, 0.4224], ["Si", 0.887, 0.1254, 0.4202], ["Si", 0.6284, 0.8761, 0.4183], ["Si", 0.8809, 0.6235, 0.4155], ["Si", 0.0007, 0.2532, 0.3712], ["Si", 0.2546, 0.998, 0.3724], ["Si", 0.0011, 0.7546, 0.3709], ["Si", 0.2526, 0.4995, 0.3738], ["Si", 0.5064, 0.2563, 0.372], ["Si", 0.7562, 0.0007, 0.3724], ["Si", 0.4973, 0.7507, 0.3734], ["Si", 0.7527, 0.4985, 0.3715], ["Si", 0.125, 0.125, 0.3244], ["Si", 0.375, 0.375, 0.3244], ["Si", 0.125, 0.625, 0.3244], ["Si", 0.375, 0.875, 0.3244], ["Si", 0.625, 0.125, 0.3244], ["Si", 0.875, 0.375, 0.3244], ["Si", 0.625, 0.625, 0.3244], ["Si", 0.875, 0.875, 0.3244], ["Si", 0.0, 0.0, 0.2781], ["Si", 0.25, 0.25, 0.2781], ["Si", 0.0, 0.5, 0.2781], ["Si", 0.25, 0.75, 0.2781], ["Si", 0.5, 0.0, 0.2781], ["Si", 0.75, 0.25, 0.2781], ["Si", 0.5, 0.5, 0.2781], ["Si", 0.75, 0.75, 0.2781], ["Si", 0.125, 0.375, 0.2317], ["Si", 0.375, 0.125, 0.2317], ["Si", 0.125, 0.875, 0.2317], ["Si", 0.375, 0.625, 0.2317], ["Si", 0.625, 0.375, 0.2317], ["Si", 0.875, 0.125, 0.2317], ["Si", 0.625, 0.875, 0.2317], ["Si", 0.875, 0.625, 0.2317], ["Si", 0.0, 0.25, 0.1854], ["Si", 0.25, 0.0, 0.1854], ["Si", 0.0, 0.75, 0.1854], ["Si", 0.25, 0.5, 0.1854], ["Si", 0.5, 0.25, 0.1854], ["Si", 0.75, 0.0, 0.1854], ["Si", 0.5, 0.75, 0.1854], ["Si", 0.75, 0.5, 0.1854], ["Si", 0.125, 0.125, 0.139], ["Si", 0.375, 0.375, 0.139], ["Si", 0.125, 0.625, 0.139], ["Si", 0.375, 0.875, 0.139], ["Si", 0.625, 0.125, 0.139], ["Si", 0.875, 0.375, 0.139], ["Si", 0.625, 0.625, 0.139], ["Si", 0.875, 0.875, 0.139], ["Si", 0.9992, 0.0004, 0.0908], ["Si", 0.2545, 0.2452, 0.0917], ["Si", 0.0032, 0.4984, 0.0942], ["Si", 0.2514, 0.7501, 0.0934], ["Si", 0.4958, 0.0036, 0.0929], ["Si", 0.747, 0.2504, 0.0915], ["Si", 0.5041, 0.4958, 0.0905], ["Si", 0.7508, 0.7507, 0.0935], ["Si", 0.125, 0.3678, 0.0486], ["Si", 0.3768, 0.125, 0.0414], ["Si", 0.133, 0.8781, 0.0456], ["Si", 0.3746, 0.6225, 0.0474], ["Si", 0.6289, 0.3744, 0.0403], ["Si", 0.8664, 0.1206, 0.0448], ["Si", 0.6215, 0.8751, 0.0501], ["Si", 0.8822, 0.6297, 0.0494], ["Si", 0.9805, 0.2641, 0.0032], ["Si", 0.2785, 0.9716, 0.9947], ["Si", 0.0274, 0.7322, 0.0027], ["Si", 0.2266, 0.515, 0.0045], ["Si", 0.5187, 0.2283, 0.9931], ["Si", 0.7176, 0.0099, 0.9994], ["Si", 0.4867, 0.765, 0.0041], ["Si", 0.7942, 0.4814, 0.0029], ["O", 0.6221, 0.7506, 0.8614], ["Hf", 0.2435, 0.5578, 0.898], ["O", 0.2829, 0.0107, 0.583], ["Hf", 0.1297, 0.5458, 0.7204], ["Zr", 0.6547, 0.37, 0.6413], ["Hf", 0.9598, 0.6404, 0.8237], ["Hf", 0.4548, 0.5185, 0.7892], ["O", 0.5866, 0.392, 0.82], ["O", 0.7352, 0.7359, 0.5938], ["O", 0.2804, 0.2418, 0.5882], ["Hf", 0.6873, 0.7927, 0.8019], ["O", 0.8023, 0.7712, 0.6742], ["O", 0.3547, 0.3706, 0.7628], ["O", 0.8554, 0.0579, 0.8807], ["O", 0.7825, 0.984, 0.5792], ["Hf", 0.2102, 0.0548, 0.7503], ["Hf", 0.9172, 0.362, 0.5624], ["Zr", 0.9162, 0.9807, 0.8183], ["N", 0.8905, 0.3133, 0.8736], ["O", 0.2323, 0.9884, 0.9404], ["O", 0.8167, 0.9223, 0.757], ["N", 0.3459, 0.4634, 0.8515], ["O", 0.6159, 0.1613, 0.7753], ["Hf", 0.3834, 0.6325, 0.6363], ["O", 0.3237, 0.3162, 0.5002], ["O", 0.2862, 0.5659, 0.6877], ["O", 0.1664, 0.2302, 0.874], ["O", 0.5573, 0.711, 0.9606], ["O", 0.5258, 0.2547, 0.5785], ["O", 0.917, 0.1849, 0.7111], ["Hf", 0.368, 0.8555, 0.5564], ["O", 0.0501, 0.3944, 0.7021], ["O", 0.1181, 0.6151, 0.9909], ["Hf", 0.7497, 0.2853, 0.8244], ["Hf", 0.7268, 0.5244, 0.7421], ["O", 0.0573, 0.992, 0.6008], ["O", 0.0362, 0.1824, 0.9611], ["O", 0.1319, 0.2035, 0.7792], ["O", 0.9876, 0.7426, 0.5873], ["N", 0.1092, 0.6024, 0.4939], ["O", 0.458, 0.2671, 0.9451], ["Hf", 0.7534, 0.0971, 0.7268], ["Hf", 0.9154, 0.883, 0.5533], ["O", 0.2868, 0.5225, 0.5828], ["Hf", 0.6965, 0.8983, 0.6381], ["N", 0.2959, 0.9615, 0.8194], ["O", 0.997, 0.6382, 0.6832], ["O", 0.1065, 0.7475, 0.8466], ["Hf", 0.4564, 0.8888, 0.7108], ["O", 0.0044, 0.793, 0.9518], ["Hf", 0.1978, 0.9173, 0.6439], ["O", 0.6441, 0.2118, 0.8784], ["O", 0.8278, 0.8045, 0.5021], ["O", 0.8167, 0.0205, 0.6642], ["O", 0.0649, 0.5314, 0.8839], ["O", 0.1706, 0.1225, 0.4828], ["N", 0.6314, 0.1141, 0.4912], ["N", 0.8297, 0.406, 0.7774], ["O", 0.1025, 0.4539, 0.7867], ["Hf", 0.2209, 0.7988, 0.7917], ["Zr", 0.4962, 0.2652, 0.7319], ["O", 0.9022, 0.4655, 0.5047], ["O", 0.5283, 0.8768, 0.7748], ["Hf", 0.2888, 0.0745, 0.8745], ["O", 0.0618, 0.2922, 0.5304], ["O", 0.6033, 0.6338, 0.7786], ["O", 0.2744, 0.4693, 0.9546], ["Hf", 0.873, 0.6211, 0.6285], ["O", 0.5221, 0.4976, 0.6122], ["Hf", 0.4925, 0.0386, 0.8109], ["Zr", 0.4914, 0.3344, 0.8806], ["Hf", 0.9109, 0.4625, 0.9118], ["Hf", 0.6657, 0.0339, 0.8971], ["O", 0.8325, 0.6713, 0.7678], ["O", 0.2662, 0.7308, 0.9136], ["O", 0.7806, 0.562, 0.9548], ["O", 0.5008, 0.7514, 0.6706], ["O", 0.3881, 0.8712, 0.9895], ["O", 0.0356, 0.9011, 0.6796], ["Hf", 0.9869, 0.0966, 0.6569], ["Hf", 0.2441, 0.3257, 0.8182], ["O", 0.5614, 0.0203, 0.6013], ["O", 0.37, 0.9877, 0.6612], ["O", 0.0705, 0.696, 0.7627], ["O", 0.4789, 0.0166, 0.8833], ["O", 0.0786, 0.003, 0.8705], ["O", 0.5634, 0.4891, 0.906], ["Hf", 0.6536, 0.6368, 0.9112], ["O", 0.7945, 0.2498, 0.5208], ["O", 0.7629, 0.2594, 0.6057], ["O", 0.8734, 0.8055, 0.8351], ["O", 0.763, 0.5037, 0.6743], ["O", 0.6224, 0.12, 0.9788], ["N", 0.2391, 0.7731, 0.5225], ["O", 0.856, 0.1518, 0.7918], ["O", 0.8262, 0.582, 0.8686], ["Hf", 0.9992, 0.1707, 0.8964], ["O", 0.7388, 0.9411, 0.951], ["O", 0.007, 0.2208, 0.6077], ["O", 0.6473, 0.6383, 0.4888], ["N", 0.2531, 0.7588, 0.6147], ["O", 0.397, 0.0915, 0.7474], ["O", 0.0068, 0.0089, 0.5165], ["O", 0.6134, 0.9793, 0.6953], ["Hf", 0.6735, 0.1386, 0.5615], ["O", 0.5118, 0.4853, 0.5202], ["Hf", 0.1272, 0.8445, 0.9067], ["Hf", 0.624, 0.6064, 0.5632], ["Hf", 0.9856, 0.313, 0.7561], ["O", 0.5553, 0.448, 0.7293], ["O", 0.6736, 0.2514, 0.6967], ["Hf", 0.129, 0.1475, 0.5609], ["O", 0.7594, 0.4936, 0.5882], ["O", 0.6762, 0.9752, 0.8321], ["O", 0.1599, 0.0957, 0.6855], ["O", 0.4855, 0.7207, 0.5763], ["O", 0.0646, 0.9414, 0.7755], ["O", 0.4536, 0.2563, 0.6659], ["O", 0.2659, 0.8709, 0.7271], ["Hf", 0.4125, 0.1288, 0.6187], ["Hf", 0.3854, 0.3796, 0.5587], ["N", 0.9001, 0.3825, 0.9795], ["Hf", 0.1427, 0.6398, 0.5658], ["Hf", 0.9401, 0.7973, 0.7207], ["O", 0.0037, 0.5113, 0.5942], ["N", 0.386, 0.2032, 0.8373], ["O", 0.334, 0.6595, 0.7861], ["O", 0.4568, 0.9439, 0.5073]]}, "structure_after_r2scan": {"lattice_angstrom": [[10.88, 0.0, 0.0], [0.0, 10.88, 0.0], [0.0, 0.0, 29.341]], "sites_fractional": [["Si", 0.0468, 0.033, 0.4611], ["Si", 0.2488, 0.2431, 0.4576], ["Si", 0.9989, 0.5119, 0.4657], ["Si", 0.2072, 0.7114, 0.4693], ["Si", 0.5196, 0.0162, 0.4654], ["Si", 0.7323, 0.2174, 0.4675], ["Si", 0.5362, 0.5289, 0.4651], ["Si", 0.7454, 0.7394, 0.46], ["Si", 0.1174, 0.3764, 0.4189], ["Si", 0.385, 0.1245, 0.4157], ["Si", 0.1292, 0.8677, 0.4191], ["Si", 0.3731, 0.6258, 0.4233], ["Si", 0.6352, 0.3739, 0.4215], ["Si", 0.8831, 0.1269, 0.4193], ["Si", 0.6247, 0.8768, 0.4179], ["Si", 0.8778, 0.6243, 0.4146], ["Si", 0.9998, 0.2526, 0.3704], ["Si", 0.2532, 0.9979, 0.3715], ["Si", 0.9999, 0.754, 0.3701], ["Si", 0.251, 0.4987, 0.373], ["Si", 0.5051, 0.2554, 0.3712], ["Si", 0.7545, 0.9998, 0.3719], ["Si", 0.4966, 0.7498, 0.3726], ["Si", 0.7513, 0.4983, 0.3706], ["Si", 0.125, 0.125, 0.3244], ["Si", 0.375, 0.375, 0.3244], ["Si", 0.125, 0.625, 0.3244], ["Si", 0.375, 0.875, 0.3244], ["Si", 0.625, 0.125, 0.3244], ["Si", 0.875, 0.375, 0.3244], ["Si", 0.625, 0.625, 0.3244], ["Si", 0.875, 0.875, 0.3244], ["Si", 0.0, 0.0, 0.2781], ["Si", 0.25, 0.25, 0.2781], ["Si", 0.0, 0.5, 0.2781], ["Si", 0.25, 0.75, 0.2781], ["Si", 0.5, 0.0, 0.2781], ["Si", 0.75, 0.25, 0.2781], ["Si", 0.5, 0.5, 0.2781], ["Si", 0.75, 0.75, 0.2781], ["Si", 0.125, 0.375, 0.2317], ["Si", 0.375, 0.125, 0.2317], ["Si", 0.125, 0.875, 0.2317], ["Si", 0.375, 0.625, 0.2317], ["Si", 0.625, 0.375, 0.2317], ["Si", 0.875, 0.125, 0.2317], ["Si", 0.625, 0.875, 0.2317], ["Si", 0.875, 0.625, 0.2317], ["Si", 0.0, 0.25, 0.1854], ["Si", 0.25, 0.0, 0.1854], ["Si", 0.0, 0.75, 0.1854], ["Si", 0.25, 0.5, 0.1854], ["Si", 0.5, 0.25, 0.1854], ["Si", 0.75, 0.0, 0.1854], ["Si", 0.5, 0.75, 0.1854], ["Si", 0.75, 0.5, 0.1854], ["Si", 0.125, 0.125, 0.139], ["Si", 0.375, 0.375, 0.139], ["Si", 0.125, 0.625, 0.139], ["Si", 0.375, 0.875, 0.139], ["Si", 0.625, 0.125, 0.139], ["Si", 0.875, 0.375, 0.139], ["Si", 0.625, 0.625, 0.139], ["Si", 0.875, 0.875, 0.139], ["Si", 0.9978, 0.0012, 0.0903], ["Si", 0.2517, 0.2472, 0.0915], ["Si", 0.0009, 0.4998, 0.0935], ["Si", 0.2502, 0.7506, 0.093], ["Si", 0.494, 0.0047, 0.0926], ["Si", 0.7458, 0.2502, 0.0914], ["Si", 0.5016, 0.4976, 0.0905], ["Si", 0.7494, 0.752, 0.0932], ["Si", 0.1211, 0.3677, 0.0473], ["Si", 0.371, 0.1248, 0.0407], ["Si", 0.1291, 0.8766, 0.0446], ["Si", 0.3717, 0.6228, 0.0462], ["Si", 0.6247, 0.3737, 0.0405], ["Si", 0.8634, 0.1207, 0.0437], ["Si", 0.6194, 0.8761, 0.0495], ["Si", 0.8758, 0.6283, 0.0478], ["Si", 0.9752, 0.2654, 0.0018], ["Si", 0.274, 0.9701, 0.9937], ["Si", 0.0228, 0.729, 0.0021], ["Si", 0.2232, 0.5146, 0.0036], ["Si", 0.5142, 0.2288, 0.9935], ["Si", 0.7123, 0.0115, 0.9982], ["Si", 0.4827, 0.7683, 0.0038], ["Si", 0.7864, 0.4796, 0.0017], ["O", 0.6176, 0.7662, 0.8628], ["Hf", 0.2318, 0.5597, 0.8977], ["O", 0.2679, 0.0102, 0.5818], ["Hf", 0.1127, 0.5462, 0.7188], ["Zr", 0.6502, 0.374, 0.6371], ["Hf", 0.947, 0.6442, 0.8222], ["Hf", 0.4397, 0.5181, 0.7887], ["O", 0.5715, 0.3918, 0.8201], ["O", 0.7253, 0.7386, 0.5914], ["O", 0.2723, 0.2401, 0.5832], ["Hf", 0.6725, 0.7957, 0.8009], ["O", 0.7896, 0.7735, 0.6717], ["O", 0.3372, 0.3719, 0.7618], ["O", 0.8388, 0.0622, 0.878], ["O", 0.772, 0.9862, 0.5764], ["Hf", 0.1947, 0.0557, 0.7488], ["Hf", 0.9109, 0.3626, 0.56], ["Zr", 0.9, 0.9843, 0.816], ["N", 0.8761, 0.3152, 0.8714], ["O", 0.2227, 0.9883, 0.9396], ["O", 0.7997, 0.9252, 0.7541], ["N", 0.328, 0.4637, 0.8496], ["O", 0.6001, 0.1653, 0.7716], ["Hf", 0.3695, 0.6293, 0.6353], ["O", 0.3211, 0.3178, 0.4978], ["O", 0.2677, 0.5627, 0.6849], ["O", 0.1498, 0.2291, 0.8714], ["O", 0.5542, 0.714, 0.9605], ["O", 0.5191, 0.2583, 0.5805], ["O", 0.8975, 0.1895, 0.7074], ["Hf", 0.3594, 0.8578, 0.5559], ["O", 0.0313, 0.3964, 0.7001], ["O", 0.1159, 0.6152, 0.9883], ["Hf", 0.7337, 0.2849, 0.8227], ["Hf", 0.7105, 0.5272, 0.7406], ["O", 0.042, 0.9919, 0.5986], ["O", 0.0274, 0.1841, 0.9587], ["O", 0.1159, 0.2056, 0.7762], ["O", 0.9778, 0.7434, 0.5852], ["N", 0.1059, 0.6036, 0.4915], ["O", 0.4555, 0.2723, 0.9455], ["Hf", 0.7356, 0.0993, 0.7233], ["Hf", 0.9077, 0.886, 0.5522], ["O", 0.2767, 0.5215, 0.5803], ["Hf", 0.685, 0.9008, 0.6355], ["N", 0.28, 0.9659, 0.816], ["O", 0.9838, 0.6411, 0.6814], ["O", 0.0914, 0.7512, 0.8454], ["Hf", 0.4411, 0.8879, 0.7095], ["O", 0.9934, 0.7889, 0.9512], ["Hf", 0.1828, 0.9151, 0.6424], ["O", 0.6271, 0.2094, 0.8762], ["O", 0.8233, 0.806, 0.5005], ["O", 0.8028, 0.0232, 0.6614], ["O", 0.0532, 0.5319, 0.8831], ["O", 0.1662, 0.1229, 0.4799], ["N", 0.624, 0.116, 0.4897], ["N", 0.8088, 0.4037, 0.774], ["O", 0.0807, 0.4567, 0.7851], ["Hf", 0.2067, 0.7995, 0.7903], ["Zr", 0.4745, 0.2671, 0.7285], ["O", 0.8982, 0.4664, 0.5026], ["O", 0.5135, 0.8782, 0.7734], ["Hf", 0.2751, 0.0738, 0.8724], ["O", 0.0521, 0.2895, 0.5272], ["O", 0.5888, 0.6349, 0.7799], ["O", 0.2688, 0.4683, 0.9532], ["Hf", 0.8624, 0.6239, 0.6264], ["O", 0.512, 0.4984, 0.6102], ["Hf", 0.4805, 0.0425, 0.8085], ["Zr", 0.4766, 0.3364, 0.8801], ["Hf", 0.8976, 0.4635, 0.9099], ["Hf", 0.6522, 0.0311, 0.895], ["O", 0.8187, 0.6721, 0.7659], ["O", 0.2536, 0.7345, 0.9106], ["O", 0.7617, 0.5526, 0.9524], ["O", 0.4808, 0.7446, 0.6722], ["O", 0.3869, 0.8742, 0.9862], ["O", 0.0191, 0.9023, 0.6774], ["Hf", 0.9737, 0.0997, 0.6548], ["Hf", 0.2264, 0.328, 0.817], ["O", 0.55, 0.0222, 0.5991], ["O", 0.3577, 0.9829, 0.6584], ["O", 0.0566, 0.699, 0.761], ["O", 0.4644, 0.0159, 0.88], ["O", 0.0626, 0.0029, 0.8696], ["O", 0.5346, 0.5044, 0.9005], ["Hf", 0.6409, 0.6392, 0.9095], ["O", 0.7856, 0.2528, 0.5189], ["O", 0.7596, 0.261, 0.6029], ["O", 0.8593, 0.8093, 0.832], ["O", 0.7502, 0.5063, 0.6728], ["O", 0.6165, 0.1211, 0.978], ["N", 0.2345, 0.7735, 0.5211], ["O", 0.8411, 0.1544, 0.7885], ["O", 0.813, 0.5847, 0.8668], ["Hf", 0.9845, 0.1716, 0.8949], ["O", 0.7322, 0.9443, 0.9492], ["O", 0.0004, 0.2221, 0.6053], ["O", 0.642, 0.6391, 0.4867], ["N", 0.2412, 0.7572, 0.6132], ["O", 0.3819, 0.092, 0.7453], ["O", 0.0017, 0.0078, 0.5142], ["O", 0.5992, 0.9762, 0.6924], ["Hf", 0.6644, 0.1407, 0.5601], ["O", 0.5045, 0.4866, 0.5184], ["Hf", 0.1134, 0.8468, 0.9066], ["Hf", 0.6128, 0.6093, 0.5617], ["Hf", 0.9678, 0.3141, 0.754], ["O", 0.5399, 0.4494, 0.7292], ["O", 0.6474, 0.2478, 0.6898], ["Hf", 0.1183, 0.1456, 0.5586], ["O", 0.7494, 0.4966, 0.5859], ["O", 0.6642, 0.9816, 0.8285], ["O", 0.1455, 0.094, 0.6833], ["O", 0.4762, 0.7234, 0.5762], ["O", 0.0475, 0.9436, 0.7728], ["O", 0.4124, 0.2511, 0.6664], ["O", 0.25, 0.872, 0.7252], ["Hf", 0.3982, 0.128, 0.6172], ["Hf", 0.3779, 0.38, 0.5573], ["N", 0.894, 0.3834, 0.978], ["Hf", 0.1337, 0.6406, 0.5639], ["Hf", 0.9249, 0.8002, 0.7194], ["O", 0.9936, 0.5128, 0.5922], ["N", 0.3703, 0.2058, 0.8362], ["O", 0.3175, 0.6589, 0.7835], ["O", 0.449, 0.9443, 0.5065]]}, "definitions": "The barrier for holes is the channel's valence edge less the insulator's, and that for electrons is the insulator's conduction edge less the channel's. By our own rule, the glass's valence edge passes over one filled level for every 20 anions, which in oxides usually puts it 0.2 to 0.7 eV under the highest, and with nitrogen can put it further. Its conduction edge passes over up to as many empty levels that are spread over fewer than ten atoms.", "run_times": ["r²SCAN and HSE06 on the channel's crystal in our DFT code (8 atoms): 26 s on 16 vCPUs (Intel Xeon).", "melt, quench and vibrations of the glass with PET-MAD, 6 runs (99 atoms): 2,649 to 2,935 s each on 4 vCPUs (AMD EPYC).", "r²SCAN relaxation of the glass in our DFT code, 6 runs (99 atoms): 264 to 1,214 s each on 16 vCPUs (AMD EPYC, Intel Xeon).", "levels of the glass in our DFT code, once with HSE06 and twice with dielectric-dependent PBE0, 6 runs (99 atoms): 706 to 851 s each on 16 vCPUs (AMD EPYC, Intel Xeon).", "melt and quench of the insulator on the channel with PET-MAD, 10 runs (216 atoms): 578 to 5,066 s each on 16 vCPUs (AMD EPYC, Intel Xeon).", "r²SCAN relaxation of the stack in our DFT code, 10 runs (216 atoms): 151 to 537 s each on 16 vCPUs (AMD EPYC, Intel Xeon)."]}